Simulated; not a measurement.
{"material": "amorphous Mg₀.₈Zn₀.₂O₀.₇₃N₀.₁₈ on GaN", "family": "amorphous insulators on GaN and silicon carbide", "design": {"channel": "GaN", "host": "Mg", "guest": "Zn", "share": 0.2, "nitrogen": 0.2}, "what": "one periodic stack of amorphous Mg₀.₈Zn₀.₂O₀.₇₃N₀.₁₈ and GaN(0001), with two interfaces", "formula": "Ga120Mg63Zn16H18N136O64", "method": "Quenched from the melt with the learned potential PET-MAD, and partly relaxed in r²SCAN with the channel's inner planes held. The barriers use this stack's line-up, HSE06 edges for the channel, and dielectric-dependent PBE0 edges for the vibrating glass. The channel is two mirrored halves, whose backs are capped with hydrogen and face each other across a gap.", "check_against_measurements": {"summary": "Barriers for holes were compared with 18 photoemission values from three groups, mostly of simple oxides on GaN. A change of insulator within one group's values was 0.63 eV off, against 1.03 eV for predicting no change, but among the metal oxides alone it was hardly better than predicting no change. Barriers for electrons failed the same check (1.6 eV off, no better than no change), and oxynitrides, the interface's own dipole and the other properties are unchecked.", "properties": {"barrier for holes": {"bar": "missed, with an error in a change of 0.63 eV, where 0.5 was allowed and predicting no change gives 1.03", "least_change_taken_as_resolved": "0.65 eV"}}, "failed": {"barrier for electrons": "an error in a change of 1.63 eV, against a bar of 0.50 and 1.60 for predicting no change"}}, "caveats": ["The hybrid's gaps of these glasses can miss those of real films by about 2 eV either way. Silica's is 9.9 eV against a measured 8.9 (Afanas'ev and Stesmans, 2000), and MgO's barriers on GaN are 2.3 eV for holes and 0.1 for electrons, against a measured 1.2 and 2.8 (Supardan and colleagues, 2019)."], "why_null": "On GaN, this method put the conduction edge about 3 eV too low for MgO, and 1.5 eV too high for an oxide of Al and Ti, so it gives no barrier for electrons for insulators like those.", "caution": "Some of these results are doubtful; see the notes after them.", "against_photoemission": "This very pair wasn't compared. In the check's MgO on GaN, the insulator's conduction edge over the channel's valence edge is 2.91 eV below one group's measured value, and the barrier for holes is 1.12 eV above one group's measured value. Nitrogen moves the valence edge, and this design may miss by another amount.", "quench_ps": 14.1, "barriers_ev": {"electrons": null, "holes": 0.785}, "r2scan_gap_at_one_k_point_ev": 1.34, "largest_force_left_ev_angstrom": 0.047, "structure_from_learned_potential": {"lattice_angstrom": [[9.567, 5.524, 0.0], [-9.567, 5.524, 0.0], [0.0, 0.0, 49.295]], "sites_fractional": [["Ga", 0.0004, 0.5022, 0.5715], ["Ga", 0.17, 0.8325, 0.5677], ["Ga", 0.0004, 0.0001, 0.5695], ["Ga", 0.1658, 0.331, 0.567], ["Ga", 0.3317, 0.6637, 0.5721], ["Ga", 0.3383, 0.1672, 0.5723], ["Ga", 0.4988, 0.5012, 0.5686], ["Ga", 0.6668, 0.8329, 0.5702], ["Ga", 0.5031, 0.9958, 0.5688], ["Ga", 0.6714, 0.3364, 0.5687], ["Ga", 0.836, 0.6686, 0.5666], ["Ga", 0.8385, 0.1716, 0.5696], ["N", 0.1686, 0.6663, 0.556], ["N", 0.3382, 0.0035, 0.5572], ["N", 0.1715, 0.1636, 0.5568], ["N", 0.3335, 0.4998, 0.5559], ["N", 0.5, 0.8294, 0.5564], ["N", 0.5003, 0.3326, 0.5574], ["N", 0.6658, 0.6671, 0.5559], ["N", 0.8339, 0.0007, 0.5569], ["N", 0.6684, 0.1671, 0.5567], ["N", 0.8343, 0.5003, 0.5553], ["N", 0.0042, 0.8369, 0.5556], ["N", 0.001, 0.3355, 0.5556], ["Ga", 0.167, 0.6657, 0.5169], ["Ga", 0.3342, 0.0011, 0.5169], ["Ga", 0.1678, 0.1659, 0.5168], ["Ga", 0.3335, 0.501, 0.5166], ["Ga", 0.4994, 0.8318, 0.517], ["Ga", 0.4996, 0.3328, 0.517], ["Ga", 0.6661, 0.667, 0.5164], ["Ga", 0.8332, 0.0, 0.517], ["Ga", 0.6672, 0.1667, 0.5168], ["Ga", 0.8342, 0.4997, 0.5163], ["Ga", 0.001, 0.8342, 0.5162], ["Ga", 0.9997, 0.3341, 0.5165], ["N", 0.0, 0.5, 0.5035], ["N", 0.1667, 0.8333, 0.5035], ["N", 0.0, 0.0, 0.5035], ["N", 0.1667, 0.3333, 0.5035], ["N", 0.3333, 0.6667, 0.5035], ["N", 0.3333, 0.1667, 0.5035], ["N", 0.5, 0.5, 0.5035], ["N", 0.6667, 0.8333, 0.5035], ["N", 0.5, 0.0, 0.5035], ["N", 0.6667, 0.3333, 0.5035], ["N", 0.8333, 0.6667, 0.5035], ["N", 0.8333, 0.1667, 0.5035], ["Ga", 0.0, 0.5, 0.4638], ["Ga", 0.1667, 0.8333, 0.4638], ["Ga", 0.0, 0.0, 0.4638], ["Ga", 0.1667, 0.3333, 0.4638], ["Ga", 0.3333, 0.6667, 0.4638], ["Ga", 0.3333, 0.1667, 0.4638], ["Ga", 0.5, 0.5, 0.4638], ["Ga", 0.6667, 0.8333, 0.4638], ["Ga", 0.5, 0.0, 0.4638], ["Ga", 0.6667, 0.3333, 0.4638], ["Ga", 0.8333, 0.6667, 0.4638], ["Ga", 0.8333, 0.1667, 0.4638], ["N", 0.1667, 0.6667, 0.4508], ["N", 0.3333, 1.0, 0.4508], ["N", 0.1667, 0.1667, 0.4508], ["N", 0.3333, 0.5, 0.4508], ["N", 0.5, 0.8333, 0.4508], ["N", 0.5, 0.3333, 0.4508], ["N", 0.6667, 0.6667, 0.4508], ["N", 0.8333, 1.0, 0.4508], ["N", 0.6667, 0.1667, 0.4508], ["N", 0.8333, 0.5, 0.4508], ["N", 0.0, 0.8333, 0.4508], ["N", 1.0, 0.3333, 0.4508], ["Ga", 0.1667, 0.6667, 0.4111], ["Ga", 0.3333, 1.0, 0.4111], ["Ga", 0.1667, 0.1667, 0.4111], ["Ga", 0.3333, 0.5, 0.4111], ["Ga", 0.5, 0.8333, 0.4111], ["Ga", 0.5, 0.3333, 0.4111], ["Ga", 0.6667, 0.6667, 0.4111], ["Ga", 0.8333, 1.0, 0.4111], ["Ga", 0.6667, 0.1667, 0.4111], ["Ga", 0.8333, 0.5, 0.4111], ["Ga", 0.0, 0.8333, 0.4111], ["Ga", 1.0, 0.3333, 0.4111], ["N", 0.0, 0.5, 0.3981], ["N", 0.1667, 0.8333, 0.3981], ["N", 0.0, 0.0, 0.3981], ["N", 0.1667, 0.3333, 0.3981], ["N", 0.3333, 0.6667, 0.3981], ["N", 0.3333, 0.1667, 0.3981], ["N", 0.5, 0.5, 0.3981], ["N", 0.6667, 0.8333, 0.3981], ["N", 0.5, 0.0, 0.3981], ["N", 0.6667, 0.3333, 0.3981], ["N", 0.8333, 0.6667, 0.3981], ["N", 0.8333, 0.1667, 0.3981], ["Ga", 0.0, 0.5, 0.3584], ["Ga", 0.1667, 0.8333, 0.3584], ["Ga", 0.0, 0.0, 0.3584], ["Ga", 0.1667, 0.3333, 0.3584], ["Ga", 0.3333, 0.6667, 0.3584], ["Ga", 0.3333, 0.1667, 0.3584], ["Ga", 0.5, 0.5, 0.3584], ["Ga", 0.6667, 0.8333, 0.3584], ["Ga", 0.5, 0.0, 0.3584], ["Ga", 0.6667, 0.3333, 0.3584], ["Ga", 0.8333, 0.6667, 0.3584], ["Ga", 0.8333, 0.1667, 0.3584], ["N", 0.1667, 0.6667, 0.3454], ["N", 0.3333, 1.0, 0.3454], ["N", 0.1667, 0.1667, 0.3454], ["N", 0.3333, 0.5, 0.3454], ["N", 0.5, 0.8333, 0.3454], ["N", 0.5, 0.3333, 0.3454], ["N", 0.6667, 0.6667, 0.3454], ["N", 0.8333, 1.0, 0.3454], ["N", 0.6667, 0.1667, 0.3454], ["N", 0.8333, 0.5, 0.3454], ["N", 0.0, 0.8333, 0.3454], ["N", 1.0, 0.3333, 0.3454], ["H", 0.3333, 1.0, 0.3248], ["H", 0.1667, 0.1667, 0.3248], ["H", 0.3333, 0.5, 0.3248], ["H", 0.5, 0.8333, 0.3248], ["H", 0.6667, 0.6667, 0.3248], ["H", 0.6667, 0.1667, 0.3248], ["H", 0.8333, 0.5, 0.3248], ["H", 0.0, 0.8333, 0.3248], ["H", 1.0, 0.3333, 0.3248], ["Ga", 0.0027, 0.5054, 0.0029], ["Ga", 0.1672, 0.832, 0.999], ["Ga", 0.0034, 0.0025, 0.9974], ["Ga", 0.1671, 0.3316, 0.0014], ["Ga", 0.3364, 0.6666, 0.9969], ["Ga", 0.3304, 0.165, 0.0005], ["Ga", 0.4997, 0.4959, 0.9987], ["Ga", 0.6668, 0.8338, 0.0001], ["Ga", 0.4994, 0.001, 0.0024], ["Ga", 0.6711, 0.3369, 0.0017], ["Ga", 0.833, 0.6705, 0.9987], ["Ga", 0.8304, 0.1611, 0.001], ["N", 0.173, 0.67, 0.0131], ["N", 0.3303, 0.9986, 0.0133], ["N", 0.1668, 0.1661, 0.0139], ["N", 0.336, 0.5008, 0.0125], ["N", 0.4999, 0.8325, 0.0128], ["N", 0.5003, 0.3317, 0.0128], ["N", 0.6647, 0.6648, 0.012], ["N", 0.8339, 0.9977, 0.0131], ["N", 0.668, 0.1683, 0.0139], ["N", 0.8343, 0.5056, 0.0136], ["N", 0.0009, 0.8329, 0.0121], ["N", 0.9976, 0.3322, 0.013], ["Ga", 0.169, 0.6684, 0.0525], ["Ga", 0.3321, 0.9996, 0.0528], ["Ga", 0.1662, 0.1659, 0.0528], ["Ga", 0.3342, 0.5009, 0.0521], ["Ga", 0.4997, 0.8322, 0.0524], ["Ga", 0.4995, 0.3333, 0.0526], ["Ga", 0.6665, 0.6662, 0.0521], ["Ga", 0.8339, 0.9993, 0.0525], ["Ga", 0.6672, 0.167, 0.0533], ["Ga", 0.8334, 0.5015, 0.0531], ["Ga", 0.0003, 0.8335, 0.0518], ["Ga", 0.9997, 0.3328, 0.0529], ["N", 0.0, 0.5, 0.0657], ["N", 0.1667, 0.8333, 0.0657], ["N", 0.0, 0.0, 0.0657], ["N", 0.1667, 0.3333, 0.0657], ["N", 0.3333, 0.6667, 0.0657], ["N", 0.3333, 0.1667, 0.0657], ["N", 0.5, 0.5, 0.0657], ["N", 0.6667, 0.8333, 0.0657], ["N", 0.5, 0.0, 0.0657], ["N", 0.6667, 0.3333, 0.0657], ["N", 0.8333, 0.6667, 0.0657], ["N", 0.8333, 0.1667, 0.0657], ["Ga", 0.0, 0.5, 0.1054], ["Ga", 0.1667, 0.8333, 0.1054], ["Ga", 0.0, 0.0, 0.1054], ["Ga", 0.1667, 0.3333, 0.1054], ["Ga", 0.3333, 0.6667, 0.1054], ["Ga", 0.3333, 0.1667, 0.1054], ["Ga", 0.5, 0.5, 0.1054], ["Ga", 0.6667, 0.8333, 0.1054], ["Ga", 0.5, 0.0, 0.1054], ["Ga", 0.6667, 0.3333, 0.1054], ["Ga", 0.8333, 0.6667, 0.1054], ["Ga", 0.8333, 0.1667, 0.1054], ["N", 0.1667, 0.6667, 0.1184], ["N", 0.3333, 1.0, 0.1184], ["N", 0.1667, 0.1667, 0.1184], ["N", 0.3333, 0.5, 0.1184], ["N", 0.5, 0.8333, 0.1184], ["N", 0.5, 0.3333, 0.1184], ["N", 0.6667, 0.6667, 0.1184], ["N", 0.8333, 1.0, 0.1184], ["N", 0.6667, 0.1667, 0.1184], ["N", 0.8333, 0.5, 0.1184], ["N", 0.0, 0.8333, 0.1184], ["N", 1.0, 0.3333, 0.1184], ["Ga", 0.1667, 0.6667, 0.1581], ["Ga", 0.3333, 1.0, 0.1581], ["Ga", 0.1667, 0.1667, 0.1581], ["Ga", 0.3333, 0.5, 0.1581], ["Ga", 0.5, 0.8333, 0.1581], ["Ga", 0.5, 0.3333, 0.1581], ["Ga", 0.6667, 0.6667, 0.1581], ["Ga", 0.8333, 1.0, 0.1581], ["Ga", 0.6667, 0.1667, 0.1581], ["Ga", 0.8333, 0.5, 0.1581], ["Ga", 0.0, 0.8333, 0.1581], ["Ga", 1.0, 0.3333, 0.1581], ["N", 0.0, 0.5, 0.171], ["N", 0.1667, 0.8333, 0.171], ["N", 0.0, 0.0, 0.171], ["N", 0.1667, 0.3333, 0.171], ["N", 0.3333, 0.6667, 0.171], ["N", 0.3333, 0.1667, 0.171], ["N", 0.5, 0.5, 0.171], ["N", 0.6667, 0.8333, 0.171], ["N", 0.5, 0.0, 0.171], ["N", 0.6667, 0.3333, 0.171], ["N", 0.8333, 0.6667, 0.171], ["N", 0.8333, 0.1667, 0.171], ["Ga", 0.0, 0.5, 0.2107], ["Ga", 0.1667, 0.8333, 0.2107], ["Ga", 0.0, 0.0, 0.2107], ["Ga", 0.1667, 0.3333, 0.2107], ["Ga", 0.3333, 0.6667, 0.2107], ["Ga", 0.3333, 0.1667, 0.2107], ["Ga", 0.5, 0.5, 0.2107], ["Ga", 0.6667, 0.8333, 0.2107], ["Ga", 0.5, 0.0, 0.2107], ["Ga", 0.6667, 0.3333, 0.2107], ["Ga", 0.8333, 0.6667, 0.2107], ["Ga", 0.8333, 0.1667, 0.2107], ["N", 0.1667, 0.6667, 0.2237], ["N", 0.3333, 1.0, 0.2237], ["N", 0.1667, 0.1667, 0.2237], ["N", 0.3333, 0.5, 0.2237], ["N", 0.5, 0.8333, 0.2237], ["N", 0.5, 0.3333, 0.2237], ["N", 0.6667, 0.6667, 0.2237], ["N", 0.8333, 1.0, 0.2237], ["N", 0.6667, 0.1667, 0.2237], ["N", 0.8333, 0.5, 0.2237], ["N", 0.0, 0.8333, 0.2237], ["N", 1.0, 0.3333, 0.2237], ["H", 0.3333, 1.0, 0.2444], ["H", 0.1667, 0.1667, 0.2444], ["H", 0.3333, 0.5, 0.2444], ["H", 0.5, 0.8333, 0.2444], ["H", 0.6667, 0.6667, 0.2444], ["H", 0.6667, 0.1667, 0.2444], ["H", 0.8333, 0.5, 0.2444], ["H", 0.0, 0.8333, 0.2444], ["H", 1.0, 0.3333, 0.2444], ["O", 0.6052, 0.0798, 0.7541], ["Zn", 0.0173, 0.0748, 0.7847], ["O", 0.8608, 0.9761, 0.9087], ["Mg", 0.9986, 0.1357, 0.7322], ["O", 0.1767, 0.2976, 0.7252], ["Mg", 0.7836, 0.2373, 0.7423], ["O", 0.6705, 0.0389, 0.8075], ["O", 0.1606, 0.3183, 0.6043], ["O", 0.9857, 0.1, 0.8576], ["Mg", 0.5111, 0.1826, 0.9501], ["Mg", 0.7075, 0.2845, 0.681], ["O", 0.7831, 0.7173, 0.7508], ["O", 0.3341, 0.5832, 0.8843], ["Mg", 0.9612, 0.5009, 0.7833], ["O", 0.8437, 0.1782, 0.6074], ["Mg", 0.2341, 0.5953, 0.8527], ["O", 0.5928, 0.6536, 0.9084], ["N", 0.3469, 0.1683, 0.6176], ["O", 0.1607, 0.9623, 0.8363], ["Mg", 0.1944, 0.7636, 0.7686], ["O", 0.555, 0.9146, 0.6982], ["O", 0.8175, 0.1545, 0.9623], ["O", 0.1739, 0.0599, 0.6775], ["Mg", 0.518, 0.0641, 0.7892], ["O", 0.7071, 0.6277, 0.6514], ["O", 0.5434, 0.2483, 0.9136], ["O", 0.7801, 0.2248, 0.8793], ["O", 0.3348, 0.1653, 0.9623], ["Mg", 0.5012, 0.0201, 0.6745], ["Mg", 0.8426, 0.7219, 0.7884], ["Mg", 0.4771, 0.7752, 0.8906], ["Zn", 0.0922, 0.0977, 0.8933], ["O", 0.1658, 0.3295, 0.964], ["Mg", 0.7194, 0.9165, 0.8266], ["N", 0.9933, 0.368, 0.8133], ["Mg", 0.9742, 0.923, 0.8424], ["Mg", 0.1492, 0.8649, 0.6774], ["N", 0.1831, 0.988, 0.9033], ["O", 0.8632, 0.5327, 0.9152], ["O", 0.4612, 0.103, 0.8626], ["Zn", 0.8397, 0.5918, 0.8805], ["N", 0.2097, 0.5759, 0.6999], ["Mg", 0.1895, 0.4491, 0.7915], ["O", 0.5097, 0.9873, 0.6069], ["O", 0.7883, 0.4134, 0.7589], ["Mg", 0.1486, 0.4775, 0.6201], ["Mg", 0.8074, 0.5698, 0.7324], ["Zn", 0.5224, 0.1581, 0.6201], ["N", 0.3398, 0.6648, 0.9579], ["N", 0.3309, 0.6543, 0.6105], ["O", 0.8733, 0.9033, 0.8078], ["Mg", 0.5064, 0.6679, 0.6249], ["Mg", 0.9116, 0.3971, 0.8979], ["O", 0.5361, 0.7922, 0.7631], ["Mg", 0.8383, 0.8595, 0.9439], ["Mg", 0.4609, 0.9368, 0.8415], ["O", 0.9915, 0.8063, 0.6515], ["Mg", 0.7666, 0.0294, 0.6887], ["Mg", 0.6756, 0.5145, 0.6192], ["Mg", 0.9448, 0.8611, 0.7303], ["Zn", 0.1648, 0.5003, 0.9506], ["O", 0.8373, 0.6753, 0.6036], ["N", 0.9848, 0.7224, 0.7086], ["Mg", 0.6794, 0.4921, 0.9411], ["O", 0.6698, 0.8321, 0.6084], ["O", 0.3911, 0.3538, 0.6781], ["O", 0.6701, 0.3411, 0.6074], ["Zn", 0.0723, 0.2423, 0.8295], ["Mg", 0.7346, 0.8045, 0.8856], ["O", 0.6583, 0.1415, 0.6507], ["Mg", 0.2759, 0.2848, 0.759], ["Mg", 0.3653, 0.179, 0.8945], ["O", 0.831, 0.2329, 0.7037], ["Mg", 0.5986, 0.3655, 0.7781], ["Mg", 0.1875, 0.2437, 0.6874], ["O", 0.6633, 0.8315, 0.9616], ["O", 0.1705, 0.8295, 0.9599], ["O", 0.4572, 0.6391, 0.6646], ["Mg", 0.5841, 0.1158, 0.8931], ["Mg", 0.5117, 0.6549, 0.9449], ["Mg", 0.4817, 0.9077, 0.7352], ["Mg", 0.694, 0.0122, 0.6253], ["O", 0.4982, 0.4989, 0.6074], ["O", 0.6681, 0.488, 0.7033], ["O", 0.9017, 0.9828, 0.7071], ["Mg", 0.6909, 0.5683, 0.8367], ["N", 0.9928, 0.5044, 0.6091], ["Mg", 0.3193, 0.3212, 0.945], ["Mg", 0.9671, 0.9551, 0.6723], ["Zn", 0.8049, 0.0635, 0.8773], ["N", 0.3492, 0.8782, 0.7999], ["O", 0.6856, 0.3429, 0.9637], ["Mg", 0.3524, 0.846, 0.945], ["Mg", 0.5598, 0.5455, 0.6772], ["O", 0.8648, 0.4443, 0.6641], ["Mg", 0.6976, 0.9754, 0.7692], ["Mg", 0.9937, 0.1736, 0.9446], ["Mg", 0.2939, 0.128, 0.8159], ["O", 0.3614, 0.4888, 0.7645], ["Zn", 0.2695, 0.4916, 0.6697], ["O", 0.8396, 0.9977, 0.6521], ["O", 0.2668, 0.7868, 0.8552], ["Mg", 0.3262, 0.3423, 0.6216], ["Zn", 0.6473, 0.9884, 0.9462], ["Zn", 0.1644, 0.9981, 0.6195], ["N", 0.6286, 0.8897, 0.8627], ["N", 0.6317, 0.5545, 0.7977], ["Zn", 0.1116, 0.661, 0.7113], ["Zn", 0.2196, 0.9072, 0.8741], ["O", 0.9983, 0.9997, 0.6079], ["Mg", 0.8484, 0.6131, 0.6748], ["O", 0.0012, 0.5158, 0.9654], ["Zn", 0.8572, 0.2026, 0.797], ["N", 0.1077, 0.3252, 0.6583], ["O", 0.3204, 0.8679, 0.6627], ["O", 0.0547, 0.4606, 0.8706], ["O", 0.1738, 0.8386, 0.6059], ["N", 0.0094, 0.0114, 0.9601], ["Mg", 0.1688, 0.8052, 0.8212], ["N", 0.892, 0.1343, 0.7641], ["Mg", 0.4389, 0.4835, 0.8852], ["Mg", 0.9968, 0.1671, 0.6269], ["O", 0.5081, 0.9307, 0.9154], ["Mg", 0.8549, 0.34, 0.9515], ["O", 0.4988, 0.4293, 0.8514], ["O", 0.8287, 0.7356, 0.8607], ["Zn", 0.4051, 0.7397, 0.7942], ["Mg", 0.1643, 0.4081, 0.8961], ["O", 0.7682, 0.4492, 0.8508], ["Mg", 0.4915, 0.3174, 0.7109], ["Mg", 0.3863, 0.7487, 0.6828], ["N", 0.2061, 0.2467, 0.8022], ["O", 0.5003, 0.2176, 0.8068], ["Zn", 0.2859, 0.0456, 0.7425], ["O", 0.1441, 0.5607, 0.7645], ["O", 0.8271, 0.6737, 0.9598], ["O", 0.0178, 0.7002, 0.793], ["N", 0.2658, 0.2969, 0.9038], ["Mg", 0.3628, 0.1757, 0.6625], ["Mg", 0.5673, 0.2893, 0.8448], ["O", 0.425, 0.2459, 0.748], ["Zn", 0.3298, 0.8185, 0.6225], ["O", 0.5035, 0.483, 0.9599], ["Mg", 0.829, 0.8207, 0.6265], ["Mg", 0.233, 0.4959, 0.7356], ["Mg", 0.9965, 0.3895, 0.6825], ["Mg", 0.5741, 0.6341, 0.7644], ["Mg", 0.1687, 0.9978, 0.9445], ["Mg", 0.001, 0.6809, 0.6207], ["O", 0.1017, 0.0294, 0.7516], ["O", 0.2896, 0.8789, 0.7363], ["O", 0.3295, 0.5777, 0.8188], ["O", 0.4977, 0.0119, 0.965], ["Mg", 0.8904, 0.3666, 0.8467], ["O", 0.5013, 0.1805, 0.6884], ["Mg", 0.9914, 0.6654, 0.9459], ["Mg", 0.8312, 0.3391, 0.6263], ["Mg", 0.4264, 0.4632, 0.8147], ["O", 0.009, 0.3516, 0.9249]]}, "structure_after_r2scan": {"lattice_angstrom": [[9.567, 5.524, 0.0], [-9.567, 5.524, 0.0], [0.0, 0.0, 49.295]], "sites_fractional": [["Ga", 0.9986, 0.5015, 0.5715], ["Ga", 0.1679, 0.8316, 0.5678], ["Ga", 0.9986, 0.9995, 0.5696], ["Ga", 0.1635, 0.3306, 0.567], ["Ga", 0.3299, 0.6633, 0.5719], ["Ga", 0.336, 0.166, 0.5717], ["Ga", 0.4976, 0.501, 0.5684], ["Ga", 0.6651, 0.8323, 0.5701], ["Ga", 0.5015, 0.9953, 0.5689], ["Ga", 0.6696, 0.3354, 0.5688], ["Ga", 0.8343, 0.6679, 0.5667], ["Ga", 0.8366, 0.1708, 0.5697], ["N", 0.167, 0.666, 0.556], ["N", 0.3365, 0.0025, 0.5571], ["N", 0.1695, 0.1632, 0.5568], ["N", 0.3319, 0.499, 0.5559], ["N", 0.4987, 0.8292, 0.5564], ["N", 0.4987, 0.3321, 0.5573], ["N", 0.6647, 0.6669, 0.5559], ["N", 0.8325, 0.0002, 0.5569], ["N", 0.6668, 0.1665, 0.5568], ["N", 0.8324, 0.4998, 0.5554], ["N", 0.0023, 0.8362, 0.5557], ["N", 0.999, 0.3346, 0.5556], ["Ga", 0.1668, 0.6656, 0.5169], ["Ga", 0.334, 0.0009, 0.5169], ["Ga", 0.1675, 0.1659, 0.5168], ["Ga", 0.3332, 0.501, 0.5166], ["Ga", 0.4993, 0.8319, 0.517], ["Ga", 0.4995, 0.3328, 0.5169], ["Ga", 0.6661, 0.6671, 0.5164], ["Ga", 0.833, 0.0, 0.517], ["Ga", 0.667, 0.1666, 0.5168], ["Ga", 0.834, 0.4997, 0.5164], ["Ga", 0.0007, 0.8342, 0.5162], ["Ga", 0.9994, 0.3341, 0.5165], ["N", 0.0, 0.5, 0.5035], ["N", 0.1667, 0.8333, 0.5035], ["N", 0.0, 0.0, 0.5035], ["N", 0.1667, 0.3333, 0.5035], ["N", 0.3333, 0.6667, 0.5035], ["N", 0.3333, 0.1667, 0.5035], ["N", 0.5, 0.5, 0.5035], ["N", 0.6667, 0.8333, 0.5035], ["N", 0.5, 0.0, 0.5035], ["N", 0.6667, 0.3333, 0.5035], ["N", 0.8333, 0.6667, 0.5035], ["N", 0.8333, 0.1667, 0.5035], ["Ga", 0.0, 0.5, 0.4638], ["Ga", 0.1667, 0.8333, 0.4638], ["Ga", 0.0, 0.0, 0.4638], ["Ga", 0.1667, 0.3333, 0.4638], ["Ga", 0.3333, 0.6667, 0.4638], ["Ga", 0.3333, 0.1667, 0.4638], ["Ga", 0.5, 0.5, 0.4638], ["Ga", 0.6667, 0.8333, 0.4638], ["Ga", 0.5, 0.0, 0.4638], ["Ga", 0.6667, 0.3333, 0.4638], ["Ga", 0.8333, 0.6667, 0.4638], ["Ga", 0.8333, 0.1667, 0.4638], ["N", 0.1667, 0.6667, 0.4508], ["N", 0.3333, 1.0, 0.4508], ["N", 0.1667, 0.1667, 0.4508], ["N", 0.3333, 0.5, 0.4508], ["N", 0.5, 0.8333, 0.4508], ["N", 0.5, 0.3333, 0.4508], ["N", 0.6667, 0.6667, 0.4508], ["N", 0.8333, 1.0, 0.4508], ["N", 0.6667, 0.1667, 0.4508], ["N", 0.8333, 0.5, 0.4508], ["N", 0.0, 0.8333, 0.4508], ["N", 1.0, 0.3333, 0.4508], ["Ga", 0.1667, 0.6667, 0.4111], ["Ga", 0.3333, 1.0, 0.4111], ["Ga", 0.1667, 0.1667, 0.4111], ["Ga", 0.3333, 0.5, 0.4111], ["Ga", 0.5, 0.8333, 0.4111], ["Ga", 0.5, 0.3333, 0.4111], ["Ga", 0.6667, 0.6667, 0.4111], ["Ga", 0.8333, 1.0, 0.4111], ["Ga", 0.6667, 0.1667, 0.4111], ["Ga", 0.8333, 0.5, 0.4111], ["Ga", 0.0, 0.8333, 0.4111], ["Ga", 1.0, 0.3333, 0.4111], ["N", 0.0, 0.5, 0.3981], ["N", 0.1667, 0.8333, 0.3981], ["N", 0.0, 0.0, 0.3981], ["N", 0.1667, 0.3333, 0.3981], ["N", 0.3333, 0.6667, 0.3981], ["N", 0.3333, 0.1667, 0.3981], ["N", 0.5, 0.5, 0.3981], ["N", 0.6667, 0.8333, 0.3981], ["N", 0.5, 0.0, 0.3981], ["N", 0.6667, 0.3333, 0.3981], ["N", 0.8333, 0.6667, 0.3981], ["N", 0.8333, 0.1667, 0.3981], ["Ga", 0.0, 0.5, 0.3584], ["Ga", 0.1667, 0.8333, 0.3584], ["Ga", 0.0, 0.0, 0.3584], ["Ga", 0.1667, 0.3333, 0.3584], ["Ga", 0.3333, 0.6667, 0.3584], ["Ga", 0.3333, 0.1667, 0.3584], ["Ga", 0.5, 0.5, 0.3584], ["Ga", 0.6667, 0.8333, 0.3584], ["Ga", 0.5, 0.0, 0.3584], ["Ga", 0.6667, 0.3333, 0.3584], ["Ga", 0.8333, 0.6667, 0.3584], ["Ga", 0.8333, 0.1667, 0.3584], ["N", 0.1667, 0.6667, 0.3454], ["N", 0.3333, 1.0, 0.3454], ["N", 0.1667, 0.1667, 0.3454], ["N", 0.3333, 0.5, 0.3454], ["N", 0.5, 0.8333, 0.3454], ["N", 0.5, 0.3333, 0.3454], ["N", 0.6667, 0.6667, 0.3454], ["N", 0.8333, 1.0, 0.3454], ["N", 0.6667, 0.1667, 0.3454], ["N", 0.8333, 0.5, 0.3454], ["N", 0.0, 0.8333, 0.3454], ["N", 1.0, 0.3333, 0.3454], ["H", 0.3333, 1.0, 0.3248], ["H", 0.1667, 0.1667, 0.3248], ["H", 0.3333, 0.5, 0.3248], ["H", 0.5, 0.8333, 0.3248], ["H", 0.6667, 0.6667, 0.3248], ["H", 0.6667, 0.1667, 0.3248], ["H", 0.8333, 0.5, 0.3248], ["H", 0.0, 0.8333, 0.3248], ["H", 1.0, 0.3333, 0.3248], ["Ga", 0.0017, 0.505, 0.0031], ["Ga", 0.1672, 0.8327, 0.9987], ["Ga", 0.003, 0.0032, 0.9966], ["Ga", 0.1667, 0.3323, 0.0018], ["Ga", 0.336, 0.6671, 0.9968], ["Ga", 0.3308, 0.1652, 0.0002], ["Ga", 0.4987, 0.4964, 0.9992], ["Ga", 0.6647, 0.8332, 0.0001], ["Ga", 0.5015, 0.002, 0.0016], ["Ga", 0.6704, 0.3388, 0.0014], ["Ga", 0.8319, 0.6705, 0.9988], ["Ga", 0.8287, 0.1617, 0.0005], ["N", 0.1724, 0.6705, 0.0129], ["N", 0.3315, 0.999, 0.0128], ["N", 0.1669, 0.166, 0.0135], ["N", 0.3352, 0.5016, 0.0127], ["N", 0.499, 0.833, 0.0128], ["N", 0.4995, 0.3318, 0.0129], ["N", 0.6644, 0.6653, 0.0123], ["N", 0.8333, 0.9984, 0.0126], ["N", 0.6678, 0.1699, 0.0137], ["N", 0.834, 0.5063, 0.0137], ["N", 0.0011, 0.8341, 0.0117], ["N", 0.9969, 0.3321, 0.0131], ["Ga", 0.1691, 0.6686, 0.0524], ["Ga", 0.3324, 0.9996, 0.0525], ["Ga", 0.1662, 0.1657, 0.0526], ["Ga", 0.3341, 0.5012, 0.0522], ["Ga", 0.4994, 0.8324, 0.0524], ["Ga", 0.4994, 0.3332, 0.0526], ["Ga", 0.6665, 0.6663, 0.0522], ["Ga", 0.8339, 0.9996, 0.0522], ["Ga", 0.6671, 0.1671, 0.0531], ["Ga", 0.8332, 0.5016, 0.0531], ["Ga", 0.0003, 0.8338, 0.0517], ["Ga", 0.9993, 0.3325, 0.0529], ["N", 0.0, 0.5, 0.0657], ["N", 0.1667, 0.8333, 0.0657], ["N", 0.0, 0.0, 0.0657], ["N", 0.1667, 0.3333, 0.0657], ["N", 0.3333, 0.6667, 0.0657], ["N", 0.3333, 0.1667, 0.0657], ["N", 0.5, 0.5, 0.0657], ["N", 0.6667, 0.8333, 0.0657], ["N", 0.5, 0.0, 0.0657], ["N", 0.6667, 0.3333, 0.0657], ["N", 0.8333, 0.6667, 0.0657], ["N", 0.8333, 0.1667, 0.0657], ["Ga", 0.0, 0.5, 0.1054], ["Ga", 0.1667, 0.8333, 0.1054], ["Ga", 0.0, 0.0, 0.1054], ["Ga", 0.1667, 0.3333, 0.1054], ["Ga", 0.3333, 0.6667, 0.1054], ["Ga", 0.3333, 0.1667, 0.1054], ["Ga", 0.5, 0.5, 0.1054], ["Ga", 0.6667, 0.8333, 0.1054], ["Ga", 0.5, 0.0, 0.1054], ["Ga", 0.6667, 0.3333, 0.1054], ["Ga", 0.8333, 0.6667, 0.1054], ["Ga", 0.8333, 0.1667, 0.1054], ["N", 0.1667, 0.6667, 0.1184], ["N", 0.3333, 1.0, 0.1184], ["N", 0.1667, 0.1667, 0.1184], ["N", 0.3333, 0.5, 0.1184], ["N", 0.5, 0.8333, 0.1184], ["N", 0.5, 0.3333, 0.1184], ["N", 0.6667, 0.6667, 0.1184], ["N", 0.8333, 1.0, 0.1184], ["N", 0.6667, 0.1667, 0.1184], ["N", 0.8333, 0.5, 0.1184], ["N", 0.0, 0.8333, 0.1184], ["N", 1.0, 0.3333, 0.1184], ["Ga", 0.1667, 0.6667, 0.1581], ["Ga", 0.3333, 1.0, 0.1581], ["Ga", 0.1667, 0.1667, 0.1581], ["Ga", 0.3333, 0.5, 0.1581], ["Ga", 0.5, 0.8333, 0.1581], ["Ga", 0.5, 0.3333, 0.1581], ["Ga", 0.6667, 0.6667, 0.1581], ["Ga", 0.8333, 1.0, 0.1581], ["Ga", 0.6667, 0.1667, 0.1581], ["Ga", 0.8333, 0.5, 0.1581], ["Ga", 0.0, 0.8333, 0.1581], ["Ga", 1.0, 0.3333, 0.1581], ["N", 0.0, 0.5, 0.171], ["N", 0.1667, 0.8333, 0.171], ["N", 0.0, 0.0, 0.171], ["N", 0.1667, 0.3333, 0.171], ["N", 0.3333, 0.6667, 0.171], ["N", 0.3333, 0.1667, 0.171], ["N", 0.5, 0.5, 0.171], ["N", 0.6667, 0.8333, 0.171], ["N", 0.5, 0.0, 0.171], ["N", 0.6667, 0.3333, 0.171], ["N", 0.8333, 0.6667, 0.171], ["N", 0.8333, 0.1667, 0.171], ["Ga", 0.0, 0.5, 0.2107], ["Ga", 0.1667, 0.8333, 0.2107], ["Ga", 0.0, 0.0, 0.2107], ["Ga", 0.1667, 0.3333, 0.2107], ["Ga", 0.3333, 0.6667, 0.2107], ["Ga", 0.3333, 0.1667, 0.2107], ["Ga", 0.5, 0.5, 0.2107], ["Ga", 0.6667, 0.8333, 0.2107], ["Ga", 0.5, 0.0, 0.2107], ["Ga", 0.6667, 0.3333, 0.2107], ["Ga", 0.8333, 0.6667, 0.2107], ["Ga", 0.8333, 0.1667, 0.2107], ["N", 0.1667, 0.6667, 0.2237], ["N", 0.3333, 1.0, 0.2237], ["N", 0.1667, 0.1667, 0.2237], ["N", 0.3333, 0.5, 0.2237], ["N", 0.5, 0.8333, 0.2237], ["N", 0.5, 0.3333, 0.2237], ["N", 0.6667, 0.6667, 0.2237], ["N", 0.8333, 1.0, 0.2237], ["N", 0.6667, 0.1667, 0.2237], ["N", 0.8333, 0.5, 0.2237], ["N", 0.0, 0.8333, 0.2237], ["N", 1.0, 0.3333, 0.2237], ["H", 0.3333, 1.0, 0.2444], ["H", 0.1667, 0.1667, 0.2444], ["H", 0.3333, 0.5, 0.2444], ["H", 0.5, 0.8333, 0.2444], ["H", 0.6667, 0.6667, 0.2444], ["H", 0.6667, 0.1667, 0.2444], ["H", 0.8333, 0.5, 0.2444], ["H", 0.0, 0.8333, 0.2444], ["H", 1.0, 0.3333, 0.2444], ["O", 0.5967, 0.0781, 0.7534], ["Zn", 0.0091, 0.0747, 0.7862], ["O", 0.7951, 0.9562, 0.9134], ["Mg", 0.9896, 0.1307, 0.7337], ["O", 0.1652, 0.295, 0.7264], ["Mg", 0.7765, 0.2363, 0.7427], ["O", 0.6546, 0.0333, 0.808], ["O", 0.1568, 0.3173, 0.6042], ["O", 0.9844, 0.1001, 0.8602], ["Mg", 0.5149, 0.1836, 0.9502], ["Mg", 0.7017, 0.2845, 0.6812], ["O", 0.7769, 0.7157, 0.7515], ["O", 0.3468, 0.5948, 0.8847], ["Mg", 0.9554, 0.5002, 0.7842], ["O", 0.8395, 0.176, 0.6074], ["Mg", 0.2389, 0.5967, 0.8527], ["O", 0.6108, 0.6174, 0.911], ["N", 0.343, 0.1672, 0.6186], ["O", 0.1568, 0.9606, 0.8372], ["Mg", 0.1861, 0.7629, 0.7689], ["O", 0.5478, 0.9135, 0.6979], ["O", 0.8173, 0.1595, 0.9619], ["O", 0.1671, 0.0593, 0.6787], ["Mg", 0.5054, 0.0658, 0.7877], ["O", 0.7009, 0.6241, 0.6519], ["O", 0.5507, 0.256, 0.9138], ["O", 0.7825, 0.2287, 0.8791], ["O", 0.3358, 0.1649, 0.9618], ["Mg", 0.4943, 0.0199, 0.6744], ["Mg", 0.8382, 0.7237, 0.7892], ["Mg", 0.4411, 0.7989, 0.8851], ["Zn", 0.119, 0.126, 0.8903], ["O", 0.1649, 0.3305, 0.9643], ["Mg", 0.7157, 0.9156, 0.8269], ["N", 0.9858, 0.3672, 0.8136], ["Mg", 0.9684, 0.9192, 0.8452], ["Mg", 0.1434, 0.8644, 0.678], ["N", 0.189, 0.0026, 0.9022], ["O", 0.8671, 0.5346, 0.9154], ["O", 0.4618, 0.1082, 0.8621], ["Zn", 0.8205, 0.5912, 0.8831], ["N", 0.2036, 0.575, 0.7001], ["Mg", 0.1822, 0.4464, 0.7919], ["O", 0.5061, 0.9869, 0.6069], ["O", 0.7819, 0.4124, 0.7598], ["Mg", 0.1446, 0.4759, 0.6206], ["Mg", 0.8013, 0.5687, 0.7329], ["Zn", 0.5178, 0.1567, 0.6209], ["N", 0.3393, 0.6648, 0.9575], ["N", 0.3269, 0.6526, 0.6103], ["O", 0.8709, 0.9028, 0.8096], ["Mg", 0.5024, 0.6666, 0.625], ["Mg", 0.9165, 0.4026, 0.8979], ["O", 0.5274, 0.7905, 0.7624], ["Mg", 0.8312, 0.8557, 0.945], ["Mg", 0.4774, 0.9533, 0.8386], ["O", 0.9873, 0.8077, 0.6516], ["Mg", 0.7602, 0.0292, 0.689], ["Mg", 0.6721, 0.5133, 0.6195], ["Mg", 0.9369, 0.8588, 0.7308], ["Zn", 0.1627, 0.5013, 0.9513], ["O", 0.8336, 0.6743, 0.6038], ["N", 0.9775, 0.7214, 0.7087], ["Mg", 0.6716, 0.4996, 0.9396], ["O", 0.6664, 0.8308, 0.6084], ["O", 0.3823, 0.3541, 0.6801], ["O", 0.6656, 0.3395, 0.6074], ["Zn", 0.0635, 0.242, 0.8306], ["Mg", 0.7029, 0.7906, 0.8876], ["O", 0.6532, 0.141, 0.6507], ["Mg", 0.2685, 0.2834, 0.7597], ["Mg", 0.3747, 0.1909, 0.8958], ["O", 0.8239, 0.2329, 0.7039], ["Mg", 0.5949, 0.3703, 0.779], ["Mg", 0.1777, 0.2419, 0.6888], ["O", 0.6563, 0.8249, 0.962], ["O", 0.1705, 0.8307, 0.9593], ["O", 0.4521, 0.6376, 0.6647], ["Mg", 0.5862, 0.1243, 0.8928], ["Mg", 0.5091, 0.6507, 0.9445], ["Mg", 0.4722, 0.9055, 0.7347], ["Mg", 0.6895, 0.0107, 0.6256], ["O", 0.4958, 0.4983, 0.6071], ["O", 0.6611, 0.4854, 0.7041], ["O", 0.8937, 0.9814, 0.7077], ["Mg", 0.687, 0.5724, 0.8375], ["N", 0.989, 0.5029, 0.609], ["Mg", 0.3189, 0.3228, 0.946], ["Mg", 0.9606, 0.9541, 0.673], ["Zn", 0.7947, 0.0582, 0.879], ["N", 0.3415, 0.8787, 0.7991], ["O", 0.6839, 0.3491, 0.9635], ["Mg", 0.3561, 0.8492, 0.9455], ["Mg", 0.5538, 0.544, 0.678], ["O", 0.8595, 0.4439, 0.6641], ["Mg", 0.6854, 0.9742, 0.7695], ["Mg", 0.9925, 0.1786, 0.9457], ["Mg", 0.2868, 0.1299, 0.8171], ["O", 0.356, 0.4874, 0.7645], ["Zn", 0.2649, 0.4872, 0.6698], ["O", 0.833, 0.995, 0.6523], ["O", 0.2901, 0.7981, 0.857], ["Mg", 0.3233, 0.3407, 0.6205], ["Zn", 0.6561, 0.9837, 0.9421], ["Zn", 0.1607, 0.9959, 0.6201], ["N", 0.6196, 0.8896, 0.862], ["N", 0.6262, 0.5569, 0.7982], ["Zn", 0.1061, 0.6611, 0.7122], ["Zn", 0.2382, 0.9259, 0.8736], ["O", 0.9956, 0.999, 0.6079], ["Mg", 0.8427, 0.6114, 0.6753], ["O", 0.9996, 0.5148, 0.9656], ["Zn", 0.8461, 0.2007, 0.7979], ["N", 0.0999, 0.3215, 0.6585], ["O", 0.3135, 0.8668, 0.6626], ["O", 0.061, 0.4646, 0.8703], ["O", 0.1698, 0.8374, 0.6058], ["N", 0.0078, 0.0128, 0.9589], ["Mg", 0.1692, 0.8069, 0.8221], ["N", 0.8812, 0.1308, 0.7652], ["Mg", 0.446, 0.4876, 0.8864], ["Mg", 0.9929, 0.1659, 0.6271], ["O", 0.4953, 0.9383, 0.9139], ["Mg", 0.8502, 0.3433, 0.951], ["O", 0.4936, 0.4296, 0.8514], ["O", 0.8145, 0.7365, 0.8624], ["Zn", 0.3967, 0.7388, 0.7936], ["Mg", 0.1732, 0.4207, 0.8974], ["O", 0.765, 0.4539, 0.8514], ["Mg", 0.4842, 0.3142, 0.7117], ["Mg", 0.3789, 0.7463, 0.6825], ["N", 0.1973, 0.2462, 0.8029], ["O", 0.4934, 0.2187, 0.8068], ["Zn", 0.2736, 0.0418, 0.7429], ["O", 0.1375, 0.5599, 0.7649], ["O", 0.8264, 0.6754, 0.9601], ["O", 0.0124, 0.6992, 0.7942], ["N", 0.2756, 0.3095, 0.9041], ["Mg", 0.3542, 0.1774, 0.6632], ["Mg", 0.5654, 0.2944, 0.8446], ["O", 0.4144, 0.2408, 0.7485], ["Zn", 0.3256, 0.817, 0.6224], ["O", 0.4979, 0.4819, 0.9609], ["Mg", 0.8263, 0.8209, 0.6267], ["Mg", 0.2264, 0.4958, 0.736], ["Mg", 0.9921, 0.391, 0.6829], ["Mg", 0.5678, 0.6342, 0.7648], ["Mg", 0.1678, 0.9988, 0.9437], ["Mg", 0.9974, 0.6799, 0.621], ["O", 0.0909, 0.0261, 0.7525], ["O", 0.2791, 0.8762, 0.7359], ["O", 0.3232, 0.577, 0.8184], ["O", 0.507, 0.0136, 0.9642], ["Mg", 0.8892, 0.3719, 0.8475], ["O", 0.495, 0.1811, 0.6881], ["Mg", 0.9886, 0.6642, 0.9465], ["Mg", 0.8265, 0.337, 0.6263], ["Mg", 0.4224, 0.4659, 0.8154], ["O", 0.0125, 0.3551, 0.9247]]}, "definitions": "The barrier for holes is the channel's valence edge less the insulator's, and that for electrons is the insulator's conduction edge less the channel's. By our own rule, the glass's valence edge passes over one filled level for every 20 anions, which in oxides usually puts it 0.2 to 0.7 eV under the highest, and with nitrogen can put it further. Its conduction edge passes over up to as many empty levels that are spread over fewer than ten atoms.", "notes_on_the_results": {"known_limit": "Against 12 measured cases on GaN and SiC, ten of this method's conduction edges were within about 0.8 eV, as often high as low. MgO's was about 3 eV too low, and that of an oxide of Al and Ti 1.5 eV too high. So a change in the barrier for electrons between insulators was no better than predicting none. "}, "run_times": ["r²SCAN and HSE06 on the channel's crystal (4 atoms): 11 s on 16 vCPUs (Intel Xeon).", "melt, quench and vibrations of the glass with PET-MAD, 6 runs (143 atoms): 3,394 to 4,141 s each on 4 vCPUs (AMD EPYC).", "r²SCAN relaxation of the glass in the DFT code, 6 runs (143 atoms): 198 to 308 s each on 16 vCPUs (AMD EPYC, Intel Xeon).", "levels of the glass in the DFT code, once with HSE06 and twice with dielectric-dependent PBE0, 6 runs (143 atoms): 400 to 1,102 s each on 16 vCPUs (AMD EPYC, Intel Xeon).", "melt and quench of the insulator on the channel with PET-MAD, 10 runs (327 atoms): 713 to 2,535 s each on 16 vCPUs (AMD EPYC, Intel Xeon).", "r²SCAN relaxation of the stack in the DFT code, 10 runs (417 atoms): 331 to 1,284 s each on 16 vCPUs (AMD EPYC, Intel Xeon)."]}